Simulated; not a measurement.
{"formula": "HgCrO4", "space_group": "Cmcm", "property": "elastic stiffness", "method": {"name": "r²SCAN, from the stresses under strains of about 1% with the atoms relaxed, at 0 K", "program": "dft", "known_error": "In our tests of r²SCAN on semiconductors and insulators without moments, the bulk modulus was typically 6% from the measured one (167 crystals), and the shear modulus 4%, mostly too high (57)."}, "notes": ["The constants are the independent ones, in Voigt's notation, with x along a and y in the plane of a and b.", "The first three moduli are a polycrystal's, as Hill's means of Reuss's and Voigt's bounds, and they give the sound speeds and the Debye temperature. The hydrostatic bulk modulus is a single crystal's, in the limit of zero pressure. The minimum conductivity is Cahill's estimate of what vibrations alone would carry in the same solid fully disordered, at high temperature, and isn't the crystal's.", "An elastically stable crystal can still have unstable vibrations.", "The values leave out spin–orbit coupling.", "The remaining notes are on the crystal's structure and ground state.", "The gap in r²SCAN is typically 20 to 30% too narrow, by our tests."], "caution": "Some of these results are doubtful; see the notes after them.", "values": {"bulk_modulus_GPa": 49.2, "shear_modulus_GPa": 7.4, "young_modulus_GPa": 21.1, "poisson_ratio": 0.43, "elastically_stable": true, "elastic_constants_GPa": {"C11": 117, "C12": 45.4, "C13": 50.5, "C22": 49.6, "C23": 32.5, "C33": 68.1, "C44": 6.4, "C55": 0.9, "C66": 15.0}, "density_g_per_cm3": 5.84, "hydrostatic_bulk_modulus_GPa": 43.9, "bulk_modulus_bounds_GPa": [43.9, 54.6], "shear_modulus_bounds_GPa": [3.2, 11.5], "universal_anisotropy_index": 13, "bulk_over_shear_modulus": 6.66, "young_moduli_along_x_y_z_GPa": [66.2, 28.4, 41.1], "linear_compressibilities_along_x_y_z_per_TPa": [-1.03, 16.0, 7.82], "longitudinal_sound_speed_km_per_s": 3.18, "transverse_sound_speed_km_per_s": 1.12, "mean_sound_speed_km_per_s": 1.28, "debye_temperature_K": 154, "minimum_lattice_thermal_conductivity_W_per_m_K": 0.5}, "measured": ["Measured on HgCrO4 (monoclinic): density 6.06 g/cm³ (298 K)."], "structure": {"cell": {"a": 5.734, "b": 8.803, "c": 7.135}, "sites": [["Hg", "4a", 0, 0, 0], ["Cr", "4c", 0, 0.3624, 0.25], ["O", "8f", 0, 0.2583, 0.0637], ["O", "8g", 0.2403, 0.4716, 0.25]], "relaxed_in": "r²SCAN", "starting_structure": "a calculated one from the Materials Project"}, "ground_state": {"method": "r²SCAN", "program": "dft", "energy_above_hull_meV_per_atom": 0, "magnetic_order": "none"}, "notes_on_the_results": {"notes": ["The crystal is so anisotropic that its polycrystal's shear modulus, and what follows from that, is only a rough guide. The stiffness against the strain ε₅ is so near zero that a small error could make the crystal unstable.", "With so soft a strain, the shear modulus, and all that follows from that, is rough."]}, "run_times": {"this_property": ["r²SCAN relaxation in a fixed cell for the elastic constants, 7 runs (12 atoms, 100 k-points): from 15 s (2 steps) to 60 s (6 steps) on 4 vCPUs, summing to 3.8 min."]}}